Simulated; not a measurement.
{"formula": "Y3ScTe4", "space_group": "Cmmm", "property": "orbital make-up of the electronic states", "method": {"name": "r²SCAN+rVV10, with Löwdin's projections of the states", "program": "our DFT code", "known_error": "In our tests on 61 crystals, our DFT code and VASP agreed within 0.05 eV on a centre and 1 point on a share nine times in ten, but another choice of orbitals often changes a share by 10 to 60% of itself, and typically moves a centre by 0.1 eV, or by 0.3 for an early metal's d and 0.7 for a metal's p."}, "notes": ["Our DFT code projects the states on free atoms' orbitals, made orthogonal by Löwdin's method, and our own script averages over energy, so counts and shares are approximate.", "A shell's centre is the mean energy of the middle 80% of its filled states, over all its element's atoms, and its marks are the means around their 10% and 90% points. Its count includes its share of the bonds, so a formally empty shell has one too.", "Energies are from the Fermi level, and states are counted down to −17 eV. A shell may have gaps between its marks, so its centre is a mean and needn't be a level. Weight in a distant band can pull a mark far out, and the centre too.", "Densities of states are of both spins, and are converged to about 5%, except beside narrow peaks and in dips. Those at the Fermi level are averaged over about 0.1 eV, so beside a steep edge they take in its tail.", "The rest of the states lies in shells that aren't named, such as most elements' outer s, or in no orbital, as between the atoms. Most metals' empty p shells aren't projected on, so their neighbours' counts and shares take in part of that weight.", "The d shells of Y and Sc are wide enough to take in part of the neighbours' states, so their weight in the filled states and at the Fermi level can be too high.", "These states are calculated without spin–orbit coupling, which would split Te 5p."], "structure": {"cell": {"a": 8.595, "b": 12.153, "c": 4.293}, "sites": [["Y", "2a", 0, 0, 0], ["Y", "4f", 0.25, 0.25, 0.5], ["Sc", "2b", 0.5, 0, 0], ["Te", "4h", 0.2597, 0, 0.5], ["Te", "4i", 0, 0.255, 0]], "relaxed_in": "r²SCAN+rVV10", "starting_structure": "a calculated one from the Alexandria database"}, "values": {"filled_shells": {"Y 4d": {"electrons_per_atom": 2.3, "centre_eV": null, "lower_mark_eV": null, "upper_mark_eV": -0.3}, "Sc 3d": {"electrons_per_atom": 2.0, "centre_eV": -2.56, "lower_mark_eV": -7.0, "upper_mark_eV": -0.1}, "Te 5s": {"electrons_per_atom": 1.6, "centre_eV": -13.01, "lower_mark_eV": -13.4, "upper_mark_eV": -12.7}, "Te 5p": {"electrons_per_atom": 4.5, "centre_eV": -4.7, "lower_mark_eV": -6.0, "upper_mark_eV": -3.6}}, "states_at_the_fermi_level_per_eV_per_atom": 0.66, "mean_states_per_eV_per_atom_in_ranges_from_the_fermi_level": {"−1.5 to 0 eV": 0.32, "−0.3 to 0 eV": 0.54, "0 to 0.3 eV": 0.72, "0 to 1.5 eV": 1.24}, "shares_at_the_fermi_level_percent": {"Y 4d": 53, "Sc 3d": 32, "Te 5p": 6, "Te 5s": 1, "the rest": 8}, "states_at_the_fermi_level_per_eV_per_atom_of_its_element": {"Y 4d": 0.93, "Sc 3d": 1.67, "Te 5s": 0.01, "Te 5p": 0.084}}, "ground_state": {"method": "r²SCAN+rVV10", "program": "our DFT code", "energy_above_hull_meV_per_atom": 54, "magnetic_order": "none"}, "notes_on_the_results": {"notes": ["Part of Y 4d lies far down, among the s bands, which pull its lower mark down to −9.5 eV, and can pull its centre too, which comes out at −3.45 eV, so neither is given as a value.", "Within 1.5 eV of the Fermi level the density of states, per eV and atom and averaged over about 0.1 eV, is highest (1.84) at +1.20 eV. Within 1.5 eV of the Fermi level it is lowest (0.10) at the lower end of that range."]}, "run_times": {"this_property": ["Our DFT code, r²SCAN+rVV10 single point with density of states (8 atoms, 200 k-points, 1,500-point k-mesh for the density of states): 20 s on 16 vCPUs (AMD EPYC)."]}}